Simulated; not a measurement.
{"formula": "Cs3TlCo2Br8", "space_group": "P-3m1", "property": "band gap", "method": {"name": "HSE06, without phonons or spin–orbit coupling, but for the values that name the coupling", "program": "dft", "known_error": "In our tests on 44 magnetic insulators of 3d metals, HSE06 missed the measured gap, mostly an edge of absorption, by 0.7 eV on average, and was usually too wide."}, "notes": ["Excitations within a partly filled d shell can absorb light far below this gap.", "That is with the moments along c, and is only an estimate, since a magnet's band edges may be other states in the two methods.", "The remaining notes are on the crystal's structure and ground state.", "r²SCAN+U+rVV10 can choose the wrong magnetic order, or give one to a crystal that really has none."], "values": {"band_gap_eV": 3.77, "gap_type": "indirect, but nearly direct", "valence_top_at": "K", "conduction_bottom_at": "M", "least_direct_gap_eV": 3.8, "least_direct_gap_at": "K", "band_gap_with_spin_orbit_eV": 3.68, "sizes_of_the_largest_moments_within_atomic_spheres_μB": {"Co": 2.59}}, "structure": {"cell": {"a": 7.79, "c": 10.13}, "sites": [["Cs", "1a", 0, 0, 0], ["Cs", "2d", "1/3", "2/3", 0.381], ["Tl", "1b", 0, 0, 0.5], ["Co", "2d", "1/3", "2/3", 0.8078], ["Br", "2d", "1/3", "2/3", 0.0408], ["Br", "6i", 0.1708, 0.8292, 0.7074]], "relaxed_in": "r²SCAN+U+rVV10 (U = 2.3 eV on Co)", "starting_structure": "a calculated one from the Alexandria database"}, "ground_state": {"method": "r²SCAN+U+rVV10", "program": "dft", "energy_above_hull_meV_per_atom": 53, "band_gap_eV": 2.95, "band_gap_with_spin_orbit_eV": 2.86, "magnetic_order": "antiferromagnetic"}, "notes_on_the_results": {"notes": ["At their nearest, the two edges' k-points lie 0.27 Å⁻¹ apart.", "The gap with spin–orbit coupling is HSE06's, less the 0.09 eV that the coupling takes from the gap in r²SCAN+U+rVV10 on this structure."]}, "run_times": {"this_property": ["HSE06 single point with band energies (14 atoms, 18 k-points, bands at 2 k-points, spin-polarised): 1.8 min on 16 vCPUs (Intel Xeon)."]}}